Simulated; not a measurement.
{"formula": "Ag3NbTe2Se2", "space_group": "Cmm2", "property": "electronic permittivity and Born charges", "method": {"name": "HSE06 perturbation theory, with the ions held, on the structure from r²SCAN+rVV10", "program": "dft", "known_error": "In our tests of HSE06 on 19 crystals without moments, the electronic permittivity was typically 2% from the measured one, and at worst 35% too low."}, "notes": ["The indices and the reflectance, at normal incidence, hold well below the gap and above the vibrations, and the polarisability is by Clausius and Mossotti's relation. A single permittivity is a mean over directions, and the single index and the reflectance follow from the mean electronic permittivity. The principal indices are listed lowest first, and the birefringence is their spread.", "Tensors have x along a and y in the plane of a and b, and a Born tensor is that of the atom at its site's listed position, with a row for each direction of the field. An element's sites are numbered in the structure's order.", "The structure's stability wasn't tested in HSE06.", "The values leave out spin–orbit coupling.", "The remaining notes are on the crystal's structure and ground state.", "r²SCAN+rVV10 puts Cu's and Ag's filled d levels too high, so such a compound's gap is typically 0.6 to 1.1 eV too narrow, and can close."], "caution": "Some of these results are doubtful; see the notes after them.", "structure": {"cell": {"a": 8.57, "b": 9.068, "c": 6.213}, "sites": [["Ag", "2a", 0, 0, 0], ["Ag", "4c", 0.25, 0.25, 0.4936], ["Nb", "2a", 0, 0, 0.499], ["Te", "4d", 0.2607, 0, 0.2481], ["Se", "4e", 0, 0.2218, 0.7291]], "relaxed_in": "r²SCAN+rVV10", "starting_structure": "a calculated one, made by putting other elements into a structure from the Materials Project or the Crystallography Open Database and relaxing it with the learned potential PET-OMat"}, "values": {"electronic_permittivity": 5.96, "refractive_index": 2.44, "principal_refractive_indices": [2.407, 2.433, 2.484], "birefringence": 0.077, "reflectance_below_the_gap": 0.175, "electronic_polarisability_Å3_per_formula_unit": 35.9, "electronic_permittivity_tensor": [[6.17, 0, 0], [0, 5.92, 0], [0, 0, 5.8]], "born_charges_e": [{"site": "Ag1", "mean": 0.38, "tensor": [[0.34, 0, 0], [0, 0.34, 0], [0, 0, 0.46]]}, {"site": "Ag2", "mean": 0.38, "tensor": [[0.37, 0.03, 0], [0.08, 0.42, 0], [0, 0, 0.34]]}, {"site": "Nb", "mean": 1.66, "tensor": [[1.61, 0, 0], [0, 1.74, 0], [0, 0, 1.65]]}, {"site": "Te", "mean": -0.57, "tensor": [[-1.13, 0, 0.8], [0, -0.07, 0], [0.76, 0, -0.5]]}, {"site": "Se", "mean": -0.84, "tensor": [[-0.22, 0, 0], [0, -1.39, -0.8], [0, -0.79, -0.9]]}]}, "ground_state": {"method": "r²SCAN+rVV10", "program": "dft", "energy_above_hull_meV_per_atom": 75, "magnetic_order": "none"}, "notes_on_the_results": {"notes": ["Where the gap without exact exchange is narrow or closed, as it is here, HSE06's electronic permittivity can be far off."]}, "run_times": {"this_property": ["HSE06 single point (8 atoms, 3×3×3 k-mesh): 17 s on 16 vCPUs (AMD EPYC).", "HSE06 DFPT permittivity and Born charges with their ground state (8 atoms, 3×3×3 k-mesh, further k-points of its own for the field's response): 2.5 min on 16 vCPUs (AMD EPYC).", "Together these used 44 vCPU-minutes."]}}